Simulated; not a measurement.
{"molecule": "AsH(OH)", "what": "The cross section and rate for the ionisation of hydrido(hydroxo)arsenic by electrons, with its polarisability, in the gas", "formula": "H2AsO", "ligands": {"OH": "hydroxo"}, "about": "Each species is calculated as one molecule in vacuum, in its lowest form found. Molecules are chosen to fill series, and some have never been made.", "series": ["The ions of MH(OH), in the gas", "The ions of AsHX, in the gas", "The ions of AsHₙ(OH), in the gas", "The ions of AsH₂₋ₙ(OH)ₙ, in the gas"], "method": {"structure": "The lowest form found of the neutral, a doublet, from starts that the learned potential OrbMol-v2 proposed. It was relaxed in ωB97X-D3(BJ), in PySCF.", "cross_section": "The binary-encounter-Bethe (BEB) model of Kim and Rudd (Phys. Rev. A 50, 3954), a formula with no fitted constant, on the binding and kinetic energies of Hartree–Fock orbitals from PySCF 2.15.1. Those are in def2-TZVP. The level with the largest share (96%) of the orbital that ωB97X-D3(BJ)'s ion lacks is moved to ωB97M-V's vertical ionisation energy, as is any that lies above that, and the others keep Hartree–Fock's energies, which are often too deep. The rates depend strongly on those levels, so they're rougher than the peak. It's the total over all the ions that a collision gives, but leaves out excitation followed by autoionisation. Orbitals of like energies are listed together. Atoms beyond Ne have that basis uncontracted, and SBKJC core potentials, after Huo and Kim (Chem. Phys. Lett. 319, 576). Ionisation from those cores is left out.", "on_G₀W₀'s_levels": "The same sum, on ωB97X-D3(BJ)'s orbitals in that basis, with their binding energies from PySCF's G₀W₀ (density-fitted, by analytic continuation), and with no level moved. Each estimates a band of the photoelectron spectrum, without spin–orbit coupling, though beyond about 20 eV a real band often breaks up into satellites. Levels that DFT puts deeper than 40 eV only keep DFT's energies, and are marked so. A level's make-up is Löwdin's, in the free atoms' orbitals. Each spin has levels of its own, which only roughly stand for the ion's multiplets.", "dipole_and_polarisability": "ωB97M-V without its VV10 term, in PySCF, with all electrons in x2c-TZVPPall and diffuse functions. The polarisability is the electronic part alone, from the dipole in small static fields."}, "checks_against_measurements": ["On 13 measured peak cross sections of main-group molecules (etchants, CO2 and halides of Si, Ga, Ge and Sn), BEB on Hartree–Fock's levels is off by a mean of 1.54 Å² (20.6%), and it misses the limits that were set beforehand (20% in values, 50% in their differences, and 85% of those with the right sign). Its mean signed error is -9.8%, and its largest is 3.71 Å². Its differences between related molecules are 38% off, and 10 of the 11 that are clearly not zero have the right sign. On those 13, BEB on G₀W₀'s levels is off by 22.7%, and misses the limits too. On 7 more (alcohols, oxides of nitrogen and C2H2), which are too few to judge, the two are off by 12.5% and 20.6%, or 16.1% and 19.5% with a rough value for SiMe4.", "The rates, and the cross sections away from the peak, aren't checked.", "On 240 measured photoelectron bands up to 20 eV, of 50 small closed-shell molecules with no metal (matched in order), G₀W₀ is off by a mean of 0.24 eV (1.6%) and at most 1.0 eV, which passes the limit of 3% that was set beforehand. On 58 measured first bands of closed shells, many with heavy atoms, G₀W₀ is off by a mean of 0.15 eV (1.3%) and at most 0.5 eV, which passes the limit of 3% that was set beforehand. Radicals' aren't checked.", "On 16 measured polarisabilities (of hydrides, halides, three metallocenes and OsO4), ωB97M-V is off by a mean of 0.31 Å³ (3.6%), which passes the limit of 6% that was set beforehand, as do its trends. It had no case like this one, so this counts as unchecked."], "vertical_ionisation_energy_eV": {"ωB97M-V": 8.37, "PBE0-D3(BJ)": 8.49, "r²SCAN-D4": 8.53, "B2GP-PLYP-D3(BJ)": 8.35, "CCSD(T)": 8.36}, "Hartree–Fock_orbitals_[binding_eV,kinetic_eV,electrons]": [[9.0, 21.3, 1, "moved to the ionisation energy"], [10.9, 22.6, 1], [11.4, 23.7, 1], [13.6, 55.0, 1], [14.9, 39.5, 2], [15.0, 54.5, 1], [17.1, 46.9, 1], [17.5, 48.6, 1], [21.3, 25.3, 1], [22.7, 20.9, 1], [36.3, 69.9, 2], [559.6, 794.5, 2]], "BEB_cross_section_Å²": {"10 eV": 0.213, "12 eV": 0.569, "15 eV": 1.27, "20 eV": 2.56, "30 eV": 4.35, "50 eV": 5.71, "70 eV": 5.94, "100 eV": 5.71, "200 eV": 4.47, "500 eV": 2.61, "1000 eV": 1.57}, "its_peak": {"eV": 70, "Å²": 5.94}, "BEB_rate_coefficient_for_Maxwellian_electrons_m³_per_s": {"kT = 2 eV": {"value": 2.9e-16, "with_the_methods'_highest_and_lowest_ionisation_energies": [2.7e-16, 2.9e-16]}, "kT = 3 eV": {"value": 1.9e-15, "with_the_methods'_highest_and_lowest_ionisation_energies": [1.8e-15, 1.9e-15]}, "kT = 5 eV": {"value": 1e-14, "with_the_methods'_highest_and_lowest_ionisation_energies": [9.8e-15, 1e-14]}, "kT = 10 eV": {"value": 4.6e-14, "with_the_methods'_highest_and_lowest_ionisation_energies": [4.5e-14, 4.6e-14]}}, "on_G₀W₀'s_levels": {"G₀W₀_levels_[binding_eV,kinetic_eV,electrons,make-up]": [[8.4, 24.0, 1, "83% As 4p"], [10.7, 26.8, 1, "44% As 4p, 21% O 2p"], [11.2, 27.8, 1, "42% As 4p, 22% O 2p"], [12.3, 53.4, 1, "88% O 2p"], [13.2, 52.6, 1, "84% O 2p"], [13.9, 39.9, 2, "53% O 2p, 25% As 4p"], [15.9, 47.2, 1, "54% O 2p"], [16.3, 48.5, 1, "57% O 2p"], [19.9, 23.8, 1, "50% As 4s, 28% O 2p"], [20.5, 21.6, 1, "57% As 4s, 23% O 2p"], [31.3, 69.8, 2, "71% O 2s"], [523.3, 793.9, 2, "100% O 1s", "DFT's"]], "BEB_cross_section_Å²": {"10 eV": 0.186, "12 eV": 0.54, "15 eV": 1.35, "20 eV": 2.75, "30 eV": 4.69, "50 eV": 6.15, "70 eV": 6.4, "100 eV": 6.15, "200 eV": 4.81, "500 eV": 2.8, "1000 eV": 1.69}, "its_peak": {"eV": 70, "Å²": 6.4}, "BEB_rate_coefficient_for_Maxwellian_electrons_m³_per_s": {"kT = 2 eV": 2.9e-16, "kT = 3 eV": 1.9e-15, "kT = 5 eV": 1.1e-14, "kT = 10 eV": 4.9e-14}, "agreement": "Its first level, at 8.45 eV, is 1% above ωB97M-V's vertical ionisation energy. Its peak is 8% above that on Hartree–Fock's levels, and its rate at kT = 3 eV is 2% above theirs."}, "in_ωB97M-V": {"dipole_moment_D": 1.24, "mean_polarisability_Å³": 5.67}, "atoms_in_ωB97X-D3(BJ)_Å": "As 0.000 0.000 0.000; H 0.902 -1.212 -0.175; O -1.390 -1.022 0.483; H -2.153 -0.464 0.662", "run_times": ["ωB97X-D3(BJ) relaxations of a neutral species, with its vibrations, and its single points in four functionals and with spin–orbit coupling, and its ions at that structure, its Hartree–Fock orbitals and its dipole in small fields, in PySCF (4 atoms): 139 s on 4 vCPUs (AMD EPYC).", "ωB97X-D3(BJ) single points of a neutral and its cation, with the neutral's Hartree–Fock orbitals and G0W0 levels, in PySCF (4 atoms): 16 s on 4 vCPUs (AMD EPYC)."]}